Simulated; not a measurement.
{"formula": "C24H20N2O10", "space_group": "P1", "property": "electric field gradients and quadrupole couplings", "method": {"name": "r²SCAN+rVV10", "program": "dft", "known_error": "In our tests on 74 crystals, 83 quadrupole couplings of various elements lay typically 10% from the measured ones, and within 25% four times in five, though small ones can be far off."}, "notes": ["The gradients are for atoms at rest. Vzz is the tensor's principal value of largest size. A coupling is the size of eQVzz/h, for the isotope's tabulated quadrupole moment Q (Stone, IAEA, INDC(NDS)-0833, 2021). A site's number counts its element's sites in the structure's order.", "Our tests had no ²H, and no ¹⁴N in a molecule. Where water or a CH₃, NH₃ or NH₄ group turns, a measured coupling is an average, and can be far smaller.", "The remaining notes are on the crystal's structure and ground state.", "In a crystal of molecules, the gap in r²SCAN+rVV10 was typically 35 to 45% narrower than by G₀W₀ in our tests."], "caution": "Some of these results are doubtful; see the notes after them.", "structure": {"cell": {"a": 4.928, "b": 10.126, "c": 11.321, "alpha": 74.09, "beta": 82.23, "gamma": 78.07}, "sites": [["C", "1a", 0, 0, 0], ["C", "1a", 0.002, 0.5021, 0.704], ["C", "1a", 0.0319, 0.8394, 0.0497], ["C", "1a", 0.1136, 0.281, 0.3449], ["C", "1a", 0.1703, 0.0335, 0.3545], ["C", "1a", 0.1962, 0.4116, 0.2987], ["C", "1a", 0.1919, 0.0328, 0.8834], ["C", "1a", 0.2215, 0.747, 0.6329], ["C", "1a", 0.263, 0.1618, 0.3065], ["C", "1a", 0.333, 0.6341, 0.5828], ["C", "1a", 0.4259, 0.4228, 0.2154], ["C", "1a", 0.4991, 0.1776, 0.2214], ["C", "1a", 0.5474, 0.1429, 0.5661], ["C", "1a", 0.5495, 0.4764, 0.8785], ["C", "1a", 0.5789, 0.3054, 0.1771], ["C", "1a", 0.5829, 0.6328, 0.4886], ["C", "1a", 0.6517, 0.5988, 0.8462], ["C", "1a", 0.6704, 0.3657, 0.824], ["C", "1a", 0.8018, 0.1436, 0.4748], ["C", "1a", 0.8721, 0.8138, 0.1765], ["C", "1a", 0.8808, 0.6152, 0.7571], ["C", "1a", 0.8953, 0.3773, 0.7379], ["C", "1a", 0.9394, 0.025, 0.4376], ["C", "1a", 0.9941, 0.7383, 0.7181], ["H", "1a", 0.0783, 0.5005, 0.3294], ["H", "1a", 0.2575, 0.079, 0.0597], ["H", "1a", 0.2831, 0.943, 0.3241], ["H", "1a", 0.2709, 0.0188, 0.7143], ["H", "1a", 0.3193, 0.4351, 0.5824], ["H", "1a", 0.3195, 0.8383, 0.6033], ["H", "1a", 0.4083, 0.8057, 0.1011], ["H", "1a", 0.3722, 0.4645, 0.946], ["H", "1a", 0.4883, 0.5239, 0.1795], ["H", "1a", 0.5568, 0.684, 0.8877], ["H", "1a", 0.5824, 0.2711, 0.8484], ["H", "1a", 0.6178, 0.0867, 0.1941], ["H", "1a", 0.7622, 0.3151, 0.1128], ["H", "1a", 0.7738, 0.3521, 0.4542], ["H", "1a", 0.7839, 0.0419, 0.9794], ["H", "1a", 0.8562, 0.9298, 0.4747], ["H", "1a", 0.8912, 0.7466, 0.3511], ["H", "1a", 0.902, 0.8263, 0.7562], ["H", "1a", 0.9258, 0.801, 0.9902], ["H", "1a", 0.9924, 0.2934, 0.6956], ["O", "1a", 0.0226, 0.7578, 0.2697], ["O", "1a", 0.071, 0.0597, 0.0879], ["O", "1a", 0.1195, 1.0013, 0.7893], ["O", "1a", 0.3098, 0.772, 0.0482], ["O", "1a", 0.3973, 0.0827, 0.8839], ["O", "1a", 0.4281, 0.256, 0.5866], ["O", "1a", 0.4806, 0.0245, 0.612], ["O", "1a", 0.6179, 0.8497, 0.1867], ["O", "1a", 0.6475, 0.5301, 0.444], ["O", "1a", 0.7015, 0.7371, 0.4653], ["N", "1a", 0.2228, 0.5187, 0.618], ["N", "1a", 0.8886, 0.2649, 0.4287]], "relaxed_in": "r²SCAN+rVV10", "starting_structure": "a measured one from the Crystallography Open Database"}, "values": {"sites": {"C1": {"Vzz_1e21_V_per_m2": 3.09, "asymmetry": 0.53}, "C2": {"Vzz_1e21_V_per_m2": -3.01, "asymmetry": 0.41}, "C3": {"Vzz_1e21_V_per_m2": 2.75, "asymmetry": 0.4}, "C4": {"Vzz_1e21_V_per_m2": -3.04, "asymmetry": 0.4}, "C5": {"Vzz_1e21_V_per_m2": 4.72, "asymmetry": 0.18}, "C6": {"Vzz_1e21_V_per_m2": 2.88, "asymmetry": 0.46}, "C7": {"Vzz_1e21_V_per_m2": 3.86, "asymmetry": 0.69}, "C8": {"Vzz_1e21_V_per_m2": 3.18, "asymmetry": 0.39}, "C9": {"Vzz_1e21_V_per_m2": 2.77, "asymmetry": 0.28}, "C10": {"Vzz_1e21_V_per_m2": -3.19, "asymmetry": 0.97}, "C11": {"Vzz_1e21_V_per_m2": 3.71, "asymmetry": 0.1}, "C12": {"Vzz_1e21_V_per_m2": 3.24, "asymmetry": 0.3}, "C13": {"Vzz_1e21_V_per_m2": 3.21, "asymmetry": 0.06}, "C14": {"Vzz_1e21_V_per_m2": 3.21, "asymmetry": 0.14}, "C15": {"Vzz_1e21_V_per_m2": 3.28, "asymmetry": 0.14}, "C16": {"Vzz_1e21_V_per_m2": 3.19, "asymmetry": 0.08}, "C17": {"Vzz_1e21_V_per_m2": 3.23, "asymmetry": 0.31}, "C18": {"Vzz_1e21_V_per_m2": 3.83, "asymmetry": 0.16}, "C19": {"Vzz_1e21_V_per_m2": -3.17, "asymmetry": 0.96}, "C20": {"Vzz_1e21_V_per_m2": 4.06, "asymmetry": 0.68}, "C21": {"Vzz_1e21_V_per_m2": 2.78, "asymmetry": 0.29}, "C22": {"Vzz_1e21_V_per_m2": 2.78, "asymmetry": 0.47}, "C23": {"Vzz_1e21_V_per_m2": 3.09, "asymmetry": 0.39}, "C24": {"Vzz_1e21_V_per_m2": 4.46, "asymmetry": 0.13}, "H1": {"Vzz_1e21_V_per_m2": 2.79, "asymmetry": 0.05, "isotope": "2H", "quadrupole_coupling_size_MHz": 0.193, "highest_NQR_line_MHz": 0.147}, "H2": {"Vzz_1e21_V_per_m2": 3.93, "asymmetry": 0.16, "isotope": "2H", "quadrupole_coupling_size_MHz": 0.271, "highest_NQR_line_MHz": 0.214}, "H3": {"Vzz_1e21_V_per_m2": 2.67, "asymmetry": 0.05, "isotope": "2H", "quadrupole_coupling_size_MHz": 0.185, "highest_NQR_line_MHz": 0.141}, "H4": {"Vzz_1e21_V_per_m2": 1.38, "asymmetry": 0.18, "isotope": "2H", "quadrupole_coupling_size_MHz": 0.096, "highest_NQR_line_MHz": 0.076}, "H5": {"Vzz_1e21_V_per_m2": 2.58, "asymmetry": 0.13, "isotope": "2H", "quadrupole_coupling_size_MHz": 0.178, "highest_NQR_line_MHz": 0.14}, "H6": {"Vzz_1e21_V_per_m2": 2.72, "asymmetry": 0.04, "isotope": "2H", "quadrupole_coupling_size_MHz": 0.188, "highest_NQR_line_MHz": 0.143}, "H7": {"Vzz_1e21_V_per_m2": 3.24, "asymmetry": 0.18, "isotope": "2H", "quadrupole_coupling_size_MHz": 0.224, "highest_NQR_line_MHz": 0.178}, "H8": {"Vzz_1e21_V_per_m2": 2.87, "asymmetry": 0.05, "isotope": "2H", "quadrupole_coupling_size_MHz": 0.198, "highest_NQR_line_MHz": 0.151}, "H9": {"Vzz_1e21_V_per_m2": 2.82, "asymmetry": 0.05, "isotope": "2H", "quadrupole_coupling_size_MHz": 0.195, "highest_NQR_line_MHz": 0.149}, "H10": {"Vzz_1e21_V_per_m2": 2.7, "asymmetry": 0.06, "isotope": "2H", "quadrupole_coupling_size_MHz": 0.187, "highest_NQR_line_MHz": 0.143}, "H11": {"Vzz_1e21_V_per_m2": 2.7, "asymmetry": 0.05, "isotope": "2H", "quadrupole_coupling_size_MHz": 0.187, "highest_NQR_line_MHz": 0.142}, "H12": {"Vzz_1e21_V_per_m2": 2.84, "asymmetry": 0.04, "isotope": "2H", "quadrupole_coupling_size_MHz": 0.196, "highest_NQR_line_MHz": 0.149}, "H13": {"Vzz_1e21_V_per_m2": 2.86, "asymmetry": 0.04, "isotope": "2H", "quadrupole_coupling_size_MHz": 0.198, "highest_NQR_line_MHz": 0.15}, "H14": {"Vzz_1e21_V_per_m2": 2.57, "asymmetry": 0.12, "isotope": "2H", "quadrupole_coupling_size_MHz": 0.178, "highest_NQR_line_MHz": 0.139}, "H15": {"Vzz_1e21_V_per_m2": 2.57, "asymmetry": 0.05, "isotope": "2H", "quadrupole_coupling_size_MHz": 0.177, "highest_NQR_line_MHz": 0.135}, "H16": {"Vzz_1e21_V_per_m2": 2.75, "asymmetry": 0.05, "isotope": "2H", "quadrupole_coupling_size_MHz": 0.19, "highest_NQR_line_MHz": 0.145}, "H17": {"Vzz_1e21_V_per_m2": 1.53, "asymmetry": 0.13, "isotope": "2H", "quadrupole_coupling_size_MHz": 0.106, "highest_NQR_line_MHz": 0.083}, "H18": {"Vzz_1e21_V_per_m2": 2.74, "asymmetry": 0.05, "isotope": "2H", "quadrupole_coupling_size_MHz": 0.189, "highest_NQR_line_MHz": 0.144}, "H19": {"Vzz_1e21_V_per_m2": 2.66, "asymmetry": 0.06, "isotope": "2H", "quadrupole_coupling_size_MHz": 0.184, "highest_NQR_line_MHz": 0.141}, "H20": {"Vzz_1e21_V_per_m2": 2.78, "asymmetry": 0.06, "isotope": "2H", "quadrupole_coupling_size_MHz": 0.192, "highest_NQR_line_MHz": 0.147}, "O1": {"Vzz_1e21_V_per_m2": 11.5, "asymmetry": 0.09, "isotope": "17O", "quadrupole_coupling_size_MHz": 7.13, "highest_NQR_line_MHz": 2.14}, "O2": {"Vzz_1e21_V_per_m2": -17.2, "asymmetry": 0.91, "isotope": "17O", "quadrupole_coupling_size_MHz": 10.6, "highest_NQR_line_MHz": 2.85}, "O3": {"Vzz_1e21_V_per_m2": 11.7, "asymmetry": 0.05, "isotope": "17O", "quadrupole_coupling_size_MHz": 7.23, "highest_NQR_line_MHz": 2.17}, "O4": {"Vzz_1e21_V_per_m2": -16.3, "asymmetry": 0.99, "isotope": "17O", "quadrupole_coupling_size_MHz": 10.1, "highest_NQR_line_MHz": 2.68}, "O5": {"Vzz_1e21_V_per_m2": -13.6, "asymmetry": 0.12, "isotope": "17O", "quadrupole_coupling_size_MHz": 8.43, "highest_NQR_line_MHz": 2.52}, "O6": {"Vzz_1e21_V_per_m2": -13.6, "asymmetry": 0.41, "isotope": "17O", "quadrupole_coupling_size_MHz": 8.45, "highest_NQR_line_MHz": 2.46}, "O7": {"Vzz_1e21_V_per_m2": -11.5, "asymmetry": 0.7, "isotope": "17O", "quadrupole_coupling_size_MHz": 7.12, "highest_NQR_line_MHz": 1.98}, "O8": {"Vzz_1e21_V_per_m2": -13.9, "asymmetry": 0.25, "isotope": "17O", "quadrupole_coupling_size_MHz": 8.61, "highest_NQR_line_MHz": 2.55}, "O9": {"Vzz_1e21_V_per_m2": -13.7, "asymmetry": 0.39, "isotope": "17O", "quadrupole_coupling_size_MHz": 8.49, "highest_NQR_line_MHz": 2.47}, "O10": {"Vzz_1e21_V_per_m2": -11.7, "asymmetry": 0.65, "isotope": "17O", "quadrupole_coupling_size_MHz": 7.22, "highest_NQR_line_MHz": 2.02}, "N1": {"Vzz_1e21_V_per_m2": 2.37, "asymmetry": 0.27, "Vzz_axis": "at 84° to the line to its nearest atom, an H", "isotope": "14N", "quadrupole_coupling_size_MHz": 1.17, "highest_NQR_line_MHz": 0.958}, "N2": {"Vzz_1e21_V_per_m2": 2.41, "asymmetry": 0.38, "Vzz_axis": "at 85° to the line to its nearest atom, an H", "isotope": "14N", "quadrupole_coupling_size_MHz": 1.19, "highest_NQR_line_MHz": 1.01}}}, "ground_state": {"method": "r²SCAN+rVV10", "program": "dft", "energy_above_hull_meV_per_atom": 198, "magnetic_order": "none"}, "notes_on_the_results": {"notes": ["By Löwdin's projections, N1's p orbital along the axis of Vzz holds 1.19 electrons, and the two across it 1.36 each on average; N2's p orbital along the axis of Vzz holds 1.19 electrons, and the two across it 1.37 each on average. These counts move charge from anions to cations, so they compare only between sites with like neighbours, and to about 0.03 electron. In our tests an imbalance of under 0.2 electron followed the gradient poorly.", "Where the asymmetry is near 1, Vzz's sign and axis say little."]}, "run_times": {"this_property": ["r²SCAN+rVV10 single point with electric field gradients (56 atoms, 84 k-points): 41 s on 16 vCPUs (AMD EPYC).", "r²SCAN+rVV10 single point (56 atoms, 84 k-points): 64 s on 16 vCPUs (AMD EPYC).", "Together these used 28 vCPU-minutes."]}}